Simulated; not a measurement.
{"formula": "CaLaIrGa", "space_group": "Amm2", "property": "Mössbauer parameters", "of": {"nucleus": "193Ir"}, "method": {"name": "r²SCAN", "program": "dft", "known_error": "These runs use's own PAW data, which differ from the ground state's."}, "notes": ["Spin–orbit coupling is left out, which can move the gradients at and beside Ir. In our tests it moved some heavy elements' by next to nothing, and Bi's in Bi₂Se₃ by over half."], "values": {"sites": {"Ir": {"isomer_shift_mm_per_s": 1.89, "quadrupole_splitting_mm_per_s": -4.67, "Vzz_1e21_V_per_m2": -28.4, "asymmetry": 0.65, "Vzz_axis": "along c"}}}, "structure": {"cell": {"a": 4.007, "b": 4.247, "c": 11.694}, "sites": [["Ca", "2a", 0, 0, 0], ["La", "2b", 0.5, 0, 0.2837], ["Ir", "2a", 0, 0, 0.7219], ["Ga", "2b", 0.5, 0, 0.583]], "relaxed_in": "r²SCAN", "starting_structure": "a calculated one from the Alexandria database"}, "ground_state": {"method": "r²SCAN", "program": "dft", "energy_above_hull_meV_per_atom": 24, "magnetic_order": "none"}, "notes_on_the_results": {"notes": ["The parameters are for atoms at rest. Velocities are for the γ ray of 73 keV. The splitting has the sign of eQVzz, for the ground level's tabulated quadrupole moment Q of +751 mb (Stone, IAEA, INDC(NDS)-0833, 2021).", "By Löwdin's projections in the DFT code, Ir's d orbitals hold 8.14 electrons, and dxy + dx²−y² − (dxz + dyz)/2 − dz² is +0.04, with z along the axis of Vzz. These counts move charge from anions to cations, so they compare only between sites with like neighbours, and to about 0.03 electron. A positive imbalance makes Vzz more positive, but uneven p orbitals, which aren't counted, often outweigh it.", "The isomer shift is against Ir metal, from the density at the nucleus by a straight line that is fitted to the measured shifts of 7 sites. So few sites make the known error itself unsure, and five of them are complex ions, which we calculated in salts of our own choice."]}, "run_times": {"this_property": ["r²SCAN single point with electric field gradients (4 atoms, 10,164 k-points): 84 s on 16 vCPUs (Intel Xeon).", "r²SCAN single point with electric field gradients on a coarser k-mesh as a check (4 atoms, 4,080 k-points): 98 s on 4 vCPUs (Intel Xeon).", "r²SCAN single point (4 atoms, 2,160 k-points): 62 s on 4 vCPUs (AMD EPYC).", "Together these used 33 vCPU-minutes."]}}